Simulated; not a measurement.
{"material": "CuZn(110) on MoB₂(01−12) (rhombohedral MoB₂ structure)", "family": "metal films on borides", "design": {"metal": "CuZn(110)", "substrate": "MoB2(01-12)"}, "interface": "CuZn(110) on MoB₂(01−12) (rhombohedral MoB₂ structure)", "metal_structure": "caesium chloride", "model": "A clean film on a clean face, at 0 K. It is strained to a common cell with at least six of its atoms to a layer, and never to a smaller one or a multiple of that, even where the two lattices match, so it usually meets the face at many different sites. The work of adhesion is the work to part them, or twice the metal's surface energy if that is less. The contact angle follows from it by the Young–Dupré equation.", "method": "r²SCAN+rVV10 with PAW at 450 eV, in the DFT code. The learned potential PET-MAD searched for the face's reconstruction and the film's placing, and DFT relaxed the lowest that it found, with the ceramic's lower half held and the film's outer layers rigid. There is no dipole correction. Each material's crystal and surface energy, and an insulator's band edges, were calculated once beforehand, and aren't among this design's timed runs.", "check_against_measurements": {"summary": "The work of adhesion was compared with published wetting, mostly read at second hand (Samsonov 1973, Passerone 2006 and 2007, and others). Nearly all is of liquid drops, whose works were divided by 0.78, the median ratio of the liquids' measured tensions to the calculated surface energies. On 18 pairs, changes were 1.21 J/m² off, against 1.36 for predicting none. All 18 were calculated to wet fully, though 13 were measured at over 90°, perhaps on oxidised faces. Each value is then twice the metal's surface energy, whatever the substrate. With one disputed pair, Cu on TiB₂, the method is no better than predicting no change. The height is unchecked. Those pairs are all on TiB₂, ZrB₂ and HfB₂, so the other borides are unchecked, as are films of Sb, Bi and compounds.", "properties": {"work of adhesion": {"bar": "missed, with an error in a change of 1.21 J/m² where at most 0.45 was allowed, and 55% of signs right where 80% were needed", "least_change_taken_as_resolved": "1.3 J/m²"}}}, "warnings": ["The film is perfectly ordered, and none of its elements is let gather at a face. Its contact angle is only formal."], "work_of_adhesion_J_per_m2": 2.93, "work_to_part_J_per_m2": 2.93, "work_to_part_before_sides_relax_J_per_m2": 3.63, "work_to_part_by_PET_MAD_J_per_m2": 2.28, "given_back_as_sides_relax_J_per_m2": {"film": 0.54, "ceramic": 0.16}, "contact_angle_degrees": 35, "metal_surface_energy_J_per_m2": 1.61, "ceramic_surface_energy_mean_of_both_faces_J_per_m2": 3.27, "first_layer_above_highest_ceramic_atom_angstrom": 1.85, "first_layer_to_nearest_ceramic_atom": {"Cu–Mo": {"least_angstrom": 2.48, "mean_angstrom": 2.75, "film_atoms": 9, "film_atoms_near_the_least": 5, "near_means_within_angstrom": 0.35}, "Cu–B": {"least_angstrom": 2.13, "mean_angstrom": 2.58, "film_atoms": 9, "film_atoms_near_the_least": 6, "near_means_within_angstrom": 0.35}, "Zn–Mo": {"least_angstrom": 2.51, "mean_angstrom": 2.86, "film_atoms": 9, "film_atoms_near_the_least": 5, "near_means_within_angstrom": 0.35}, "Zn–B": {"least_angstrom": 2.18, "mean_angstrom": 2.66, "film_atoms": 9, "film_atoms_near_the_least": 6, "near_means_within_angstrom": 0.35}}, "in_the_top_angstrom_of_a_cell_of_the_bare_face": "1 Mo and 4 B", "area_angstrom2": 107.8, "film_principal_strains": [0.0063, -0.0035], "angle_as_laid_between_film_shortest_in_plane_bond_and_face_shortest_repeat_degrees": 0.0, "k_mesh": [4, 2, 1], "crystals": ["MoB₂ is indexed in R-3m, with a = 3.010 Å, c = 20.848 Å, as DFT relaxed it. It started from the Materials Project's entry mp-2331, which PET-MAD relaxed first.", "CuZn is indexed in Pm-3m, with a = 2.906 Å, as DFT relaxed it. It started from the Crystallography Open Database's entry 9008814, which PET-MAD relaxed first."], "structure_relaxed_by_PET_MAD": {"cell_angstrom": [[0.0, 7.163, 0.0], [-15.048, 0.0, 0.0], [0.0, 0.0, 28.238]], "elements": ["Mo", "Mo", "Mo", "Mo", "Mo", "B", "B", "B", "B", "B", "B", "B", "B", "B", "B", "B", "B", "B", "B", "B", "B", "B", "B", "B", "B", "Mo", "Mo", "Mo", "Mo", "Mo", "Mo", "Mo", "Mo", "Mo", "Mo", "B", "B", "B", "B", "B", "B", "B", "B", "B", "B", "B", "B", "B", "B", "B", "B", "B", "B", "B", "B", "Mo", "Mo", "Mo", "Mo", "Mo", "Mo", "Mo", "Mo", "Mo", "Mo", "B", "B", "B", "B", "B", "B", "B", "B", "B", "B", "B", "B", "B", "B", "B", "B", "B", "B", "B", "B", "Mo", "Mo", "Mo", "Mo", "Mo", "Mo", "Mo", "Mo", "Mo", "Mo", "B", "B", "B", "B", "B", "B", "B", "B", "B", "B", "B", "B", "B", "B", "B", "B", "B", "B", "B", "B", "Mo", "Mo", "Mo", "Mo", "Mo", "Zn", "Zn", "Zn", "Zn", "Zn", "Zn", "Zn", "Zn", "Zn", "Cu", "Cu", "Cu", "Cu", "Cu", "Cu", "Cu", "Cu", "Cu", "Zn", "Zn", "Zn", "Zn", "Zn", "Zn", "Zn", "Zn", "Zn", "Cu", "Cu", "Cu", "Cu", "Cu", "Cu", "Cu", "Cu", "Cu", "Zn", "Zn", "Zn", "Zn", "Zn", "Zn", "Zn", "Zn", "Zn", "Cu", "Cu", "Cu", "Cu", "Cu", "Cu", "Cu", "Cu", "Cu", "Zn", "Zn", "Zn", "Zn", "Zn", "Zn", "Zn", "Zn", "Zn", "Cu", "Cu", "Cu", "Cu", "Cu", "Cu", "Cu", "Cu", "Cu"], "positions_angstrom": [[-10.533, 6.334, 5.5], [-7.524, 6.334, 5.5], [-4.514, 6.334, 5.5], [-1.504, 6.334, 5.5], [-13.543, 6.334, 5.5], [-12.038, 0.826, 5.688], [-9.029, 0.826, 5.688], [-6.019, 0.826, 5.688], [-3.009, 0.826, 5.688], [-15.048, 0.826, 5.688], [-10.533, 4.21, 6.178], [-7.523, 4.21, 6.178], [-4.514, 4.21, 6.178], [-1.504, 4.21, 6.178], [-13.542, 4.21, 6.178], [-12.038, 4.948, 6.463], [-9.028, 4.948, 6.463], [-6.018, 4.948, 6.463], [-3.009, 4.948, 6.463], [-15.047, 4.948, 6.463], [-10.533, 1.199, 6.361], [-7.524, 1.199, 6.361], [-4.514, 1.199, 6.361], [-1.505, 1.199, 6.361], [-13.543, 1.199, 6.361], [-12.038, 2.784, 7.095], [-9.028, 2.784, 7.095], [-6.019, 2.784, 7.095], [-3.009, 2.784, 7.095], [-15.048, 2.784, 7.095], [-12.038, 6.914, 7.822], [-9.028, 6.914, 7.822], [-6.019, 6.914, 7.822], [-3.009, 6.914, 7.822], [-15.048, 6.914, 7.822], [-10.533, 1.432, 8.251], [-7.524, 1.432, 8.251], [-4.514, 1.432, 8.251], [-1.505, 1.432, 8.251], [-13.543, 1.432, 8.251], [-12.038, 4.78, 8.394], [-9.028, 4.78, 8.394], [-6.019, 4.78, 8.394], [-3.009, 4.78, 8.394], [-15.048, 4.78, 8.394], [-10.533, 5.577, 9.05], [-7.524, 5.577, 9.05], [-4.514, 5.577, 9.05], [-1.505, 5.577, 9.05], [-13.543, 5.577, 9.05], [-12.038, 1.691, 9.107], [-9.029, 1.691, 9.107], [-6.019, 1.691, 9.107], [-3.009, 1.691, 9.107], [-15.048, 1.691, 9.107], [-10.534, 3.424, 9.582], [-7.524, 3.424, 9.582], [-4.514, 3.424, 9.582], [-1.505, 3.424, 9.582], [-13.543, 3.424, 9.582], [-10.534, 0.39, 10.39], [-7.524, 0.39, 10.389], [-4.514, 0.39, 10.388], [-1.503, 0.39, 10.388], [-13.541, 0.39, 10.387], [-12.038, 2.101, 10.839], [-9.033, 2.101, 10.834], [-6.02, 2.102, 10.825], [-3.008, 2.098, 10.831], [-15.046, 2.099, 10.834], [-10.534, 5.382, 10.896], [-7.528, 5.386, 10.897], [-4.513, 5.386, 10.894], [-1.506, 5.383, 10.892], [-13.541, 5.382, 10.891], [-12.035, 6.205, 11.566], [-9.034, 6.207, 11.578], [-6.019, 6.209, 11.567], [-3.007, 6.207, 11.577], [-15.052, 6.206, 11.559], [-10.535, 2.361, 11.695], [-7.528, 2.361, 11.68], [-4.511, 2.36, 11.677], [-1.505, 2.359, 11.682], [-13.541, 2.358, 11.692], [-12.039, 4.054, 12.128], [-9.033, 4.056, 12.125], [-6.017, 4.054, 12.104], [-3.006, 4.058, 12.113], [-15.048, 4.056, 12.11], [-12.033, 1.015, 12.91], [-9.032, 1.018, 12.897], [-6.015, 1.018, 12.876], [-3.002, 1.012, 12.897], [-15.051, 1.013, 12.9], [-10.536, 2.661, 13.497], [-7.529, 2.665, 13.457], [-4.507, 2.668, 13.45], [-1.505, 2.659, 13.463], [-13.54, 2.654, 13.505], [-12.043, 6.008, 13.402], [-9.04, 6.006, 13.42], [-6.017, 5.991, 13.396], [-3.002, 6.008, 13.427], [-15.053, 6.013, 13.394], [-10.542, 6.799, 13.987], [-7.534, 6.794, 13.943], [-4.509, 6.792, 13.961], [-1.5, 6.788, 13.984], [-13.546, 6.787, 13.914], [-12.047, 2.955, 14.294], [-9.029, 2.94, 14.279], [-6.018, 2.974, 14.188], [-3.004, 2.943, 14.244], [-15.045, 2.957, 14.232], [-10.557, 4.686, 14.537], [-7.546, 4.658, 14.529], [-4.486, 4.654, 14.537], [-1.466, 4.662, 14.52], [-13.56, 4.708, 14.509], [-12.196, 4.951, 16.73], [-13.623, 7.144, 16.134], [-17.406, 5.2, 16.823], [-15.807, 9.8, 16.334], [-18.842, 7.543, 16.211], [-22.235, 5.161, 16.976], [-20.872, 9.977, 16.37], [-23.51, 7.468, 16.017], [-10.861, 9.702, 16.314], [-9.599, 5.145, 16.822], [-10.959, 7.159, 16.109], [-14.861, 4.976, 16.761], [-13.312, 9.706, 16.239], [-16.205, 7.252, 16.095], [-19.82, 5.147, 16.968], [-18.299, 10.058, 16.389], [-21.09, 6.85, 15.497], [-23.487, 10.025, 16.401], [-10.81, 6.277, 18.625], [-12.232, 8.54, 18.372], [-15.808, 6.287, 18.631], [-13.804, 10.846, 18.578], [-17.229, 8.601, 18.323], [-20.828, 6.427, 18.676], [-18.79, 11.01, 18.708], [-22.278, 8.656, 18.35], [-23.853, 10.964, 18.707], [-11.276, 10.924, 18.662], [-13.336, 6.213, 18.614], [-16.291, 10.945, 18.621], [-14.709, 8.465, 18.116], [-18.343, 6.379, 18.686], [-21.286, 10.967, 18.721], [-19.748, 8.718, 18.376], [-23.373, 6.352, 18.7], [-9.702, 8.527, 18.172], [-12.28, 5.056, 20.682], [-13.952, 7.444, 20.682], [-17.296, 5.056, 20.682], [-15.624, 9.831, 20.682], [-18.968, 7.444, 20.682], [-22.312, 5.056, 20.682], [-20.64, 9.831, 20.682], [-23.984, 7.444, 20.682], [-10.608, 9.831, 20.682], [-9.772, 5.056, 20.682], [-11.444, 7.444, 20.682], [-14.788, 5.056, 20.682], [-13.116, 9.831, 20.682], [-16.46, 7.444, 20.682], [-19.804, 5.056, 20.682], [-18.132, 9.831, 20.682], [-21.476, 7.444, 20.682], [-23.148, 9.831, 20.682], [-10.608, 6.25, 22.738], [-12.28, 8.638, 22.738], [-15.624, 6.25, 22.738], [-13.952, 11.025, 22.738], [-17.296, 8.638, 22.738], [-20.64, 6.25, 22.738], [-18.968, 11.025, 22.738], [-22.312, 8.638, 22.738], [-23.984, 11.025, 22.738], [-11.443, 11.025, 22.738], [-13.115, 6.25, 22.738], [-16.459, 11.025, 22.738], [-14.787, 8.638, 22.738], [-18.131, 6.25, 22.738], [-21.475, 11.025, 22.738], [-19.803, 8.638, 22.738], [-23.147, 6.25, 22.738], [-9.771, 8.638, 22.738]]}, "structure_relaxed_by_DFT": {"cell_angstrom": [[0.0, 7.163, 0.0], [-15.048, 0.0, 0.0], [0.0, 0.0, 28.238]], "elements": ["Mo", "Mo", "Mo", "Mo", "Mo", "B", "B", "B", "B", "B", "B", "B", "B", "B", "B", "B", "B", "B", "B", "B", "B", "B", "B", "B", "B", "Mo", "Mo", "Mo", "Mo", "Mo", "Mo", "Mo", "Mo", "Mo", "Mo", "B", "B", "B", "B", "B", "B", "B", "B", "B", "B", "B", "B", "B", "B", "B", "B", "B", "B", "B", "B", "Mo", "Mo", "Mo", "Mo", "Mo", "Mo", "Mo", "Mo", "Mo", "Mo", "B", "B", "B", "B", "B", "B", "B", "B", "B", "B", "B", "B", "B", "B", "B", "B", "B", "B", "B", "B", "Mo", "Mo", "Mo", "Mo", "Mo", "Mo", "Mo", "Mo", "Mo", "Mo", "B", "B", "B", "B", "B", "B", "B", "B", "B", "B", "B", "B", "B", "B", "B", "B", "B", "B", "B", "B", "Mo", "Mo", "Mo", "Mo", "Mo", "Zn", "Zn", "Zn", "Zn", "Zn", "Zn", "Zn", "Zn", "Zn", "Cu", "Cu", "Cu", "Cu", "Cu", "Cu", "Cu", "Cu", "Cu", "Zn", "Zn", "Zn", "Zn", "Zn", "Zn", "Zn", "Zn", "Zn", "Cu", "Cu", "Cu", "Cu", "Cu", "Cu", "Cu", "Cu", "Cu", "Zn", "Zn", "Zn", "Zn", "Zn", "Zn", "Zn", "Zn", "Zn", "Cu", "Cu", "Cu", "Cu", "Cu", "Cu", "Cu", "Cu", "Cu", "Zn", "Zn", "Zn", "Zn", "Zn", "Zn", "Zn", "Zn", "Zn", "Cu", "Cu", "Cu", "Cu", "Cu", "Cu", "Cu", "Cu", "Cu"], "positions_angstrom": [[-10.533, 6.334, 5.5], [-7.524, 6.334, 5.5], [-4.514, 6.334, 5.5], [-1.504, 6.334, 5.5], [-13.543, 6.334, 5.5], [-12.038, 0.826, 5.688], [-9.029, 0.826, 5.688], [-6.019, 0.826, 5.688], [-3.009, 0.826, 5.688], [-15.048, 0.826, 5.688], [-10.533, 4.21, 6.178], [-7.523, 4.21, 6.178], [-4.514, 4.21, 6.178], [-1.504, 4.21, 6.178], [-13.542, 4.21, 6.178], [-12.038, 4.948, 6.463], [-9.028, 4.948, 6.463], [-6.018, 4.948, 6.463], [-3.009, 4.948, 6.463], [-15.047, 4.948, 6.463], [-10.533, 1.199, 6.361], [-7.524, 1.199, 6.361], [-4.514, 1.199, 6.361], [-1.505, 1.199, 6.361], [-13.543, 1.199, 6.361], [-12.038, 2.784, 7.095], [-9.028, 2.784, 7.095], [-6.019, 2.784, 7.095], [-3.009, 2.784, 7.095], [-15.048, 2.784, 7.095], [-12.038, 6.914, 7.822], [-9.028, 6.914, 7.822], [-6.019, 6.914, 7.822], [-3.009, 6.914, 7.822], [-15.048, 6.914, 7.822], [-10.533, 1.432, 8.251], [-7.524, 1.432, 8.251], [-4.514, 1.432, 8.251], [-1.505, 1.432, 8.251], [-13.543, 1.432, 8.251], [-12.038, 4.78, 8.394], [-9.028, 4.78, 8.394], [-6.019, 4.78, 8.394], [-3.009, 4.78, 8.394], [-15.048, 4.78, 8.394], [-10.533, 5.577, 9.05], [-7.524, 5.577, 9.05], [-4.514, 5.577, 9.05], [-1.505, 5.577, 9.05], [-13.543, 5.577, 9.05], [-12.038, 1.691, 9.107], [-9.029, 1.691, 9.107], [-6.019, 1.691, 9.107], [-3.009, 1.691, 9.107], [-15.048, 1.691, 9.107], [-10.534, 3.424, 9.582], [-7.524, 3.424, 9.582], [-4.514, 3.424, 9.582], [-1.505, 3.424, 9.582], [-13.543, 3.424, 9.582], [-10.534, 0.388, 10.394], [-7.523, 0.386, 10.393], [-4.514, 0.386, 10.391], [-1.503, 0.387, 10.39], [-13.541, 0.388, 10.394], [-12.038, 2.106, 10.828], [-9.031, 2.107, 10.821], [-6.019, 2.107, 10.813], [-3.007, 2.104, 10.818], [-15.046, 2.105, 10.824], [-10.534, 5.388, 10.886], [-7.528, 5.388, 10.885], [-4.509, 5.388, 10.884], [-1.504, 5.388, 10.885], [-13.542, 5.39, 10.886], [-12.035, 6.19, 11.557], [-9.031, 6.19, 11.561], [-6.017, 6.191, 11.548], [-3.008, 6.19, 11.565], [-15.049, 6.192, 11.552], [-10.533, 2.373, 11.685], [-7.524, 2.366, 11.67], [-4.512, 2.365, 11.665], [-1.505, 2.369, 11.675], [-13.541, 2.37, 11.686], [-12.038, 4.052, 12.136], [-9.028, 4.054, 12.128], [-6.015, 4.054, 12.108], [-3.011, 4.054, 12.121], [-15.05, 4.054, 12.119], [-12.033, 1.036, 12.888], [-9.03, 1.032, 12.879], [-6.015, 1.028, 12.871], [-3.007, 1.028, 12.872], [-15.05, 1.034, 12.879], [-10.536, 2.677, 13.485], [-7.528, 2.669, 13.445], [-4.503, 2.671, 13.433], [-1.503, 2.667, 13.462], [-13.538, 2.671, 13.498], [-12.033, 6.015, 13.386], [-9.039, 6.01, 13.403], [-6.008, 5.992, 13.38], [-3.004, 6.011, 13.412], [-15.055, 6.019, 13.383], [-10.535, 6.802, 13.972], [-7.531, 6.787, 13.904], [-4.498, 6.796, 13.951], [-1.501, 6.793, 13.974], [-13.542, 6.789, 13.902], [-12.043, 2.972, 14.291], [-9.023, 2.95, 14.26], [-6.013, 2.974, 14.175], [-3.007, 2.947, 14.237], [-15.042, 2.979, 14.235], [-10.547, 4.7, 14.525], [-7.538, 4.656, 14.508], [-4.492, 4.646, 14.516], [-1.48, 4.678, 14.514], [-13.556, 4.732, 14.496], [-12.214, 4.948, 16.725], [-13.654, 7.121, 16.149], [-17.408, 5.106, 16.838], [-15.834, 9.744, 16.313], [-18.77, 7.473, 16.1], [-22.248, 5.124, 16.953], [-20.904, 9.93, 16.341], [-23.566, 7.379, 15.987], [-10.893, 9.748, 16.354], [-9.634, 5.096, 16.823], [-11.005, 7.155, 16.099], [-14.86, 4.935, 16.743], [-13.347, 9.682, 16.171], [-16.194, 7.15, 16.123], [-19.83, 5.135, 16.933], [-18.334, 10.001, 16.342], [-21.097, 6.87, 15.476], [-23.507, 9.982, 16.351], [-10.816, 6.283, 18.595], [-12.234, 8.529, 18.3], [-15.803, 6.264, 18.597], [-13.791, 10.819, 18.529], [-17.248, 8.589, 18.284], [-20.826, 6.406, 18.642], [-18.787, 10.978, 18.658], [-22.268, 8.643, 18.292], [-23.841, 10.934, 18.67], [-11.27, 10.928, 18.63], [-13.332, 6.2, 18.586], [-16.278, 10.907, 18.583], [-14.724, 8.455, 18.116], [-18.336, 6.371, 18.636], [-21.275, 10.957, 18.688], [-19.754, 8.679, 18.255], [-23.38, 6.346, 18.646], [-9.692, 8.523, 18.152], [-12.274, 5.046, 20.619], [-13.946, 7.434, 20.619], [-17.29, 5.046, 20.619], [-15.618, 9.822, 20.619], [-18.962, 7.434, 20.619], [-22.306, 5.046, 20.619], [-20.634, 9.822, 20.619], [-23.978, 7.434, 20.619], [-10.602, 9.822, 20.619], [-9.766, 5.046, 20.619], [-11.438, 7.434, 20.619], [-14.782, 5.046, 20.619], [-13.11, 9.822, 20.619], [-16.454, 7.434, 20.619], [-19.798, 5.046, 20.619], [-18.126, 9.822, 20.619], [-21.47, 7.434, 20.619], [-23.142, 9.822, 20.619], [-10.602, 6.24, 22.674], [-12.274, 8.628, 22.674], [-15.618, 6.24, 22.674], [-13.946, 11.016, 22.674], [-17.29, 8.628, 22.674], [-20.634, 6.24, 22.674], [-18.962, 11.016, 22.674], [-22.306, 8.628, 22.674], [-23.978, 11.016, 22.674], [-11.438, 11.016, 22.674], [-13.11, 6.24, 22.674], [-16.454, 11.016, 22.674], [-14.782, 8.628, 22.674], [-18.126, 6.24, 22.674], [-21.47, 11.016, 22.674], [-19.798, 8.628, 22.674], [-23.142, 6.24, 22.674], [-9.766, 8.628, 22.674]]}, "run_times": ["search of a film's placings with PET-MAD (192 atoms): 273 s on 16 vCPUs (AMD EPYC).", "r²SCAN+rVV10 relaxation of a slab, 5 runs (72 to 192 atoms): 82 to 1,356 s each on 16 vCPUs (AMD EPYC, Intel Xeon)."]}